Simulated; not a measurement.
{"title": "On bare α-Al₂O₃(0001), GaCl₃ converts the oxide: one Al atom leaves with Cl ligands, and the rest of the reagent stays", "sort": "conversion", "process": "A model of a step in thermal atomic layer etching. Materials and reagents are varied systematically, so this pair needn't be a known or workable etch.", "surface": "bare α-Al₂O₃(0001). The reacting atom is one of the top Al atoms, chosen for its low coordination. It starts with 3 O as neighbours.", "notation": "Each energy is that of its equation's right side less the left, so it's negative where energy is released. What isn't in square brackets is a gas.", "series": [{"series": "On oxides, GaCl₃ converts the oxide: a metal atom leaves with Cl ligands, and the rest of the reagent stays", "what_changes": "the surface", "here": "bare α-Al₂O₃(0001)"}, {"series": "On bare α-Al₂O₃(0001), a reagent converts the oxide: one Al atom leaves with Cl ligands, and the rest of the reagent stays", "what_changes": "the reagent", "here": "GaCl₃"}], "method": {"slab": "The slab was cut from the bulk crystal, with 4 Al–O₃–Al layers, of which the lowest is held. Its back is bare and relaxed. For this record DFT relaxed all but the 35 held atoms of the slab's 140 (Al₅₆O₈₄), in a periodic cell of 12.58 by 12.58 Å at 120° (1.37 nm²) that is 27.5 Å high.", "dft": "Plane-wave PAW DFT in our DFT code, with a cutoff of 570 eV (around which the plane waves fade out), the Γ point alone, Gaussian smearing of 0.02 eV and a dipole correction. Each gas is one molecule in a box, at the same cutoff. Structures were converged on r²SCAN+rVV10's own forces, to 0.03 eV/Å unless a doubt says otherwise, by our optimiser, in which a learned potential only chooses the next point. Each energy is then a single point with a search for lower electronic states, magnetic ones included. The values in HSE06-D3(BJ), rev-vdW-DF2, RPBE and ωB97M-V are such single points on r²SCAN+rVV10's structures, and not those methods' own minima or saddles. RPBE has no dispersion term, so can put a state that dispersion binds, as it does a large adsorbed molecule, far too high.", "search": "Each changed surface was searched with the potential PET-MAD-S 1.6, learned from r²SCAN without spin, with D3(BJ) added, in 432 relaxations from random starts, short hot dynamics, ligands placed anew and hops of anions. Only forms in which every ligand is whole and bonded to some metal atom or the new centre, and no other metal atom has moved by over 1.6 Å, were counted. Those counts include a deeper search, from new starts and with more moves of anions, for the surface with 1 Ga in place of its Al atom. Molecules' shapes and spins were searched with the learned potential OrbMol-v2. DFT relaxed the lowest one or few of each, and its own lowest is given. A lower form may exist."}, "known_errors": ["This sort of step hasn't been checked against measurements on surfaces.", "A search with twice the effort and another seed led DFT to a form of one of the changed surfaces over 0.1 eV lower in 11 of 46 repeated cases (by up to 1.33 eV). Those repeats were made without any deeper search. On halides, slabs with 1.5 to 2.1 times the atoms changed 12 cases' energies by 0.076 eV on average (2.1% of their mean size), and by at most 0.22. VASP, on the same structures and where it found the same total moments, changed 26 cases' energies by 0.035 eV on average (1.3% of their mean size), and by at most 0.18. A finer k-mesh changed 24 cases' energies by 0.007 eV on average (0.2% of their mean size), and by at most 0.08.", "With two or more ligands on the atom, one search alone can miss a far lower form. ", "Molecules and crystals passed our check of the changes between like cases, against measured or tabulated enthalpies, which include the vibrations that these energies lack. r²SCAN+rVV10's mean errors, with their shares of the enthalpies' mean size, were 0.17 eV (5%) for 19 sublimations of halides, 0.10 eV (9%) for 13 gaseous dimers and adducts, 0.31 eV (33%) for 9 gas reactions that each exchange two to four F for Cl (half of it from InF₃ alone) and 0.33 eV (35%) for 4 reactions that form gaseous acetylacetonates. In the first two groups its values mostly lie above the enthalpies. On r²SCAN+rVV10's structures the four shares were 4, 8, 50 and 52% in HSE06-D3(BJ); 11, 10, 39 and 46% in rev-vdW-DF2; 43, 42, 41 and 53% in RPBE; 4, 5, 35 and 24% in ωB97M-V.", "Energies are electronic ones, extrapolated to no smearing, with no zero-point, thermal or entropy terms and no spin–orbit coupling. They hold for this slab and coverage, and the slab's size wasn't varied for this case.", "These are differences between minima. No barrier was calculated, nor any decomposition of the ligands, and each gas is the one written molecule, though some would condense or form larger ones.", "A conversion counts from the free reagent and the bare surface, so it includes the binding of all that stays. The merely adsorbed reagent may lie far lower, so a negative value doesn't show that the oxide is etched."], "values": [{"quantity": "energy of the conversion", "definition": "[the starting surface] + GaCl₃ → [the surface with 1 Ga in place of its Al atom] + AlCl₃", "eV": {"r²SCAN+rVV10": 1.12, "HSE06-D3(BJ)": 1.19, "rev-vdW-DF2": 1.19, "RPBE": 1.23, "ωB97M-V": 1.18}, "agreement": "The 4 methods with dispersion agree on the sign, and span 0.07 eV, or 6% of r²SCAN+rVV10's value. RPBE, without dispersion, has the same sign as r²SCAN+rVV10."}], "states": {"about": "All of these are r²SCAN+rVV10's, unless a key names another method. An atom's number is its place in the cell, and a bonded neighbour is any atom within about 1.3 times the sum of the covalent radii. A slab's gap and edges are those of the whole thin slab at its k-points, surface states and underside included, so they aren't the material's own. Where a molecule has no bound empty level, its LUMO is a state of its box. The dipole is the whole cell's, and is positive where its positive end is on top. Numbers differ from state to state. Positions are those of the reacting atom, its ligands and their bonded neighbours, or of the atoms around a vacancy, with the vacuum along +z.", "each": [{"state": "the starting surface", "formula": "Al₅₆O₈₄", "bonded_neighbours_Å": {"Al139": "O130 1.69, O126 1.69, O118 1.69"}, "bonds_that_tie_it_to_the_surface_Å": {"Al139": [1.69, 1.69, 1.69]}, "bader_charges_e": {"Al139": 2.55}, "gap_eV": {"r²SCAN+rVV10": 5.37, "HSE06-D3(BJ)": 6.18}, "band_edges_from_the_vacuum_eV": {"r²SCAN+rVV10": {"highest_filled": -6.65, "lowest_empty": -1.28}, "HSE06-D3(BJ)": {"highest_filled": -7.37, "lowest_empty": -1.19}}, "dipole_e_Å": 0.01, "positions_Å": "O118 10.56 3.56 12.62; O126 8.71 5.81 12.62; O130 7.69 3.08 12.62; Al139 8.98 4.15 12.76"}, {"state": "GaCl₃", "formula": "GaCl₃", "bonded_neighbours_Å": {"Ga1": "Cl4 2.10, Cl3 2.10, Cl2 2.10"}, "bader_charges_e": {"Ga1": 1.61, "Cl4": -0.54}}, {"state": "the surface with 1 Ga in place of its Al atom", "formula": "Al₅₅GaO₈₄", "bonded_neighbours_Å": {"Ga140": "O118 1.75, O130 1.75, O126 1.75"}, "bonds_that_tie_it_to_the_surface_Å": {"Ga140": [1.75, 1.75, 1.75]}, "bader_charges_e": {"Ga140": 1.9}, "gap_eV": {"r²SCAN+rVV10": 5.18, "HSE06-D3(BJ)": 6.08}, "band_edges_from_the_vacuum_eV": {"r²SCAN+rVV10": {"highest_filled": -6.63, "lowest_empty": -1.45}, "HSE06-D3(BJ)": {"highest_filled": -7.35, "lowest_empty": -1.26}}, "dipole_e_Å": 0.01, "positions_Å": "O118 10.62 3.54 12.65; O126 8.70 5.87 12.65; O130 7.64 3.04 12.65; Ga140 8.98 4.15 12.82"}, {"state": "AlCl₃", "formula": "AlCl₃", "bonded_neighbours_Å": {"Al1": "Cl3 2.07, Cl2 2.07, Cl4 2.07"}, "bader_charges_e": {"Al1": 2.44, "Cl2": -0.81, "Cl3": -0.81, "Cl4": -0.81}, "homo_lumo_gap_eV": {"r²SCAN+rVV10": 6.52, "HSE06-D3(BJ)": 7.15}, "positions_Å": "Al1 7.82 7.93 7.70; Cl2 9.74 7.46 7.12; Cl3 6.27 7.79 6.35; Cl4 7.44 8.53 9.64"}]}, "run_times": ["r²SCAN+rVV10 relaxation in our DFT code, with the learned potential PET-MAD choosing the steps, 2 runs (140 atoms): 36 to 39 s each on 16 vCPUs (AMD EPYC).", "r²SCAN+rVV10 single point in our DFT code, with a search for lower electronic states, 2 runs (140 atoms): 47 to 119 s each on 16 vCPUs (AMD EPYC, Intel Xeon).", "search for low forms with the learned potential PET-MAD and D3(BJ), 4 runs (140 to 142 atoms): 1,556 to 5,005 s each on 16 vCPUs (AMD EPYC, Intel Xeon).", "search for low forms with the learned potential PET-MAD and D3(BJ) (140 atoms): 2,277 s on 32 vCPUs (Intel Xeon).", "rev-vdW-DF2 single point in our DFT code, with a search for lower electronic states, 2 runs (140 atoms): 32 to 155 s each on 16 vCPUs (AMD EPYC, Intel Xeon).", "RPBE single point in our DFT code, with a search for lower electronic states, 2 runs (140 atoms): 20 to 64 s each on 16 vCPUs (AMD EPYC, Intel Xeon).", "HSE06-D3(BJ) single point in our DFT code, with a search for lower electronic states (140 atoms): 16 s on one H200.", "ωB97M-V single point in our DFT code, with a search for lower electronic states (140 atoms): 20 s on one H200.", "search for a molecule's low forms with the learned potential OrbMol-v2, 2 runs (4 atoms): 10 to 20 s each on 8 vCPUs (AMD EPYC).", "r²SCAN+rVV10 relaxation of a molecule in our DFT code, with the learned potential OrbMol-v2 choosing the steps, 2 runs (4 atoms): 15 to 19 s each on 16 vCPUs (AMD EPYC).", "r²SCAN+rVV10 single point of a molecule in our DFT code, with a search for lower electronic states, 2 runs (4 atoms): 30 to 33 s each on 8 vCPUs (AMD EPYC).", "rev-vdW-DF2 single point of a molecule in our DFT code, with a search for lower electronic states, 2 runs (4 atoms): 19 to 22 s each on 8 vCPUs (AMD EPYC).", "RPBE single point of a molecule in our DFT code, with a search for lower electronic states, 2 runs (4 atoms): 10 to 12 s each on 8 vCPUs (AMD EPYC).", "HSE06-D3(BJ) single point of a molecule in our DFT code, with a search for lower electronic states, 2 runs (4 atoms): 23 to 27 s each on 8 vCPUs (AMD EPYC).", "ωB97M-V single point of a molecule in our DFT code, with a search for lower electronic states, 2 runs (4 atoms): 54 to 56 s each on 8 vCPUs (AMD EPYC).", "HSE06-D3(BJ) single point in our DFT code, with a search for lower electronic states (140 atoms): 365 s on 16 vCPUs (Intel Xeon).", "ωB97M-V single point in our DFT code, with a search for lower electronic states (140 atoms): 584 s on 16 vCPUs (AMD EPYC)."]}